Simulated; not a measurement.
{"material": "amorphous Si₇₀N₁₃O₉H₈ at 2.172 g/cm³", "family": "covalent amorphous films", "design": {"base": "Si", "second": "N", "second_percent": 13, "third": "H", "third_percent": 8, "fourth": "O", "fourth_percent": 9, "packing": 89}, "nominal_atomic_percent": {"H": 8.0, "N": 13.0, "O": 9.0, "Si": 70.0}, "method": "Learned potentials (NEPs) cooled 6 melts of about 105 atoms (starting temperature 3100 to 3500 K) at 6.9 to 31 K/ps, at the design's density. Of several coolings of each, the amorphous one of lowest energy was annealed by the learned potential PET-MAD. The amorphous ones were 6 from NEP89. r²SCAN+rVV10 then relaxed each glass's atoms at 0 K. Springs hindered gas molecules from forming while it was hot, and O from bonding to C or H. The density is an input. So fast a quench leaves far more dangling bonds than a real film has, and the composition may really crystallise or unmix. VASP then calculated the cells in r²SCAN+rVV10 at one k-point, without spin. A cell counts as relaxed if no force is over 0.15 eV/Å. A learned potential proposes how the ions follow a strain or a field, and directions in which it slides are pinned. That can leave one cell's modulus a fifth too high. The moduli are Voigt's averages, an upper bound. Neighbours are counted within 0.4 Å of the sum of their covalent radii but not across four-membered rings, and their means are over the atoms other than hydrogen. The mean bond length averages each kind of bond's median, and leaves out bonds to hydrogen. The formation energy is from the elements' crystals and molecules, whose runs had their own cutoff and k-meshes, with no correction. The electrons' responses are plain r²SCAN's. The spectrum is of independent electrons on a finer mesh, with the empty bands raised by HSE06's shift. The index is at 633 nm, from ε∞ in a finite field, with that spectrum's dispersion. A defect's absorption can pull a cell's index below √ε∞.", "check_against_measurements": {"summary": "Against measurements on deposited films, at their measured densities, this method's mean error, and its root-mean-square error in a change, were: Young's modulus 15% high and 31% (9 cases, and 4 with no value); index 31% high and 76% (10 cases, and 7 with no value); dielectric constant κ 4% low and 23% (13 cases, and 1 with no value). Over amorphous materials of all sorts, they were 1% high and 2% for 50 bond lengths, and 1% high and 13% for 53 coordination numbers. The index did no better than predicting no change. No formation energy or thermal conductivity was compared.", "properties": {"Young's modulus": {"bar": "missed, with an error in a change of 31%, against a bar of 22% and 143% for predicting no change", "least_change_taken_as_resolved": "37%"}, "dielectric constant κ": {"bar": "missed, with an error in a change of 23%, against a bar of 15% and 40% for predicting no change", "least_change_taken_as_resolved": "27%"}, "mean bond length": {"bar": "missed, with an error in a change of 2.7% among films, against a bar of 2% and 22% for predicting no change", "least_change_taken_as_resolved": "4%"}, "mean coordination number": {"bar": "missed, with an error in a change of 13% (15% among films), against a bar of 10% and 69% for predicting no change", "least_change_taken_as_resolved": "17%"}}, "failed": {"refractive index": "an error in a change of 76%, against a bar of 3.5% and 18% for predicting no change"}}, "density_g_per_cm3": {"mean": 2.172, "standard_error": 0.0, "cells": 6}, "youngs_modulus_gpa": {"mean": 94.553, "standard_error": 2.503, "cells": 6}, "refractive_index": {"mean": 3.391, "standard_error": 0.023, "cells": 2}, "static_dielectric_constant": {"mean": 11.915, "standard_error": 0.376, "cells": 2}, "mean_coordination": {"mean": 3.631, "standard_error": 0.015, "cells": 6}, "mean_bond_length_angstrom": {"mean": 2.16, "standard_error": 0.005, "cells": 6}, "formation_energy_ev_per_atom": {"mean": -0.376, "standard_error": 0.014, "cells": 6}, "pressure_gpa": {"mean": -2.765, "standard_error": 0.493, "cells": 6}, "reuss_lower_bound_on_youngs_modulus_gpa": 91.881, "neighbours": {"H": {"N": {"number": 0.08, "median_distance_angstrom": 1.019}, "Si": {"number": 0.92, "median_distance_angstrom": 1.491}}, "N": {"H": {"number": 0.049, "median_distance_angstrom": 1.019}, "Si": {"number": 2.951, "median_distance_angstrom": 1.763}}, "O": {"Si": {"number": 2.0, "median_distance_angstrom": 1.642}}, "Si": {"H": {"number": 0.104, "median_distance_angstrom": 1.491}, "N": {"number": 0.549, "median_distance_angstrom": 1.763}, "O": {"number": 0.259, "median_distance_angstrom": 1.642}, "Si": {"number": 3.048, "median_distance_angstrom": 2.391}}}, "notes_on_the_results": {"remarks": ["Cell 1 gave no response to a field. Its ε∞ was very uneven or far too large, as a level in the gap can make it, and is left out.", "Cell 2 gave no response to a field. Its ε∞ was very uneven or far too large, as a level in the gap can make it, and is left out.", "HSE06's highest filled and lowest empty levels at Γ, which may be a defect's, lie 0.46, 0.50, 1.03, 0.96 eV apart in the cells. It puts the six levels on each side of the gap 0.39 eV further apart, on average, than r²SCAN does.", "The cells' own indices are 3.368, 3.414.", "These cells' mean spectrum absorbs at the index's wavelength (α is about 100,000 cm⁻¹), so that figure is the real part."]}, "run_times": ["melt and quenches on learned NEPs in LAMMPS, and an anneal on PET-MAD-S 1.6, 6 runs (103 to 107 atoms): 2,112 to 5,500 s each on 4 vCPUs (AMD EPYC, Intel Xeon).", "r²SCAN+rVV10 relaxation in VASP, 6 runs (103 to 107 atoms): 524 to 2,309 s each on 16 vCPUs (AMD EPYC, Intel Xeon).", "r²SCAN response to a field in VASP, 4 runs (104 to 107 atoms): 1,815 to 5,041 s each on 16 vCPUs (AMD EPYC).", "r²SCAN response to a field in VASP (again, by damped steps, as the Born charges had missed their sum rule), 3 runs (104 to 107 atoms): 2,098 to 12,105 s each on 16 vCPUs (AMD EPYC, Intel Xeon).", "r²SCAN+rVV10 force constants in VASP, 4 runs (104 to 107 atoms): 720 to 1,164 s each on 16 vCPUs (AMD EPYC).", "r²SCAN+rVV10 elastic constants in VASP, 6 runs (103 to 107 atoms): 693 to 1,852 s each on 16 vCPUs (AMD EPYC, Intel Xeon).", "HSE06 levels in VASP, 4 runs (104 to 107 atoms): 110 to 183 s each on 16 vCPUs (AMD EPYC, Intel Xeon).", "r²SCAN optical spectrum in VASP, 4 runs (104 to 107 atoms): 389 to 1,404 s each on 16 vCPUs (AMD EPYC, Intel Xeon)."]}